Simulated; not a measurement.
{"material": "amorphous SiO₂/largely crystalline HfO₂ with an oxide layer of 75% Tc and 25% Na", "family": "dipole layers between amorphous silica and largely crystalline hafnia", "design": {"dopant": "Na", "codopant": "Tc", "share": 75}, "added_cations_1e14_per_cm2": {"Na": 1.81, "Tc": 5.44}, "method": "Learned potentials made this structure. NEP89 quenched the two films, and PET-MAD relaxed them, and then, with every mass set to 25 u, melted the middle of the stack at 5000 K, held it at 3200 K for 4.5 ps, cooled it to 1400 K in 9 ps and then to 100 K, and relaxed it. r²SCAN at 500 eV (PAW, Γ point, dipole correction) then relaxed it for up to 12 steps, towards 0.12 eV/Å. Atoms tagged 0 stayed where the potentials put them, and those tagged 2 moved as one body. The undoped stacks' and crystalline oxides' values were calculated beforehand in the DFT code, with the same PAW files. A threshold shift is the vacuum step of a blank, which is the same stack with a layer of HfO₂, less this stack's. In trials with Tc alone, no chain of bonds joined the silica to the hafnia in 8 of 11 cells. The shift of such a cell is that of two separate faces with the oxide between them, and not of a bonded gate stack.", "check_against_measurements": "This method missed its check: for six elements, differences between mean shifts were 0.32 V off, where 0.25 was allowed and predicting no change gives 0.44. That supports a large change's direction, and not its size. The other quantities are unchecked. No measured shift was compared for Na. No measured shift was compared for Tc.", "limits": "There is no silicon channel, gate metal or fixed charge, and the layer was put at the interface by hand. The potentials have no explicit long-range electrostatics. PET-MAD's energies favour large dipoles more than r²SCAN's do, so it probably exaggerates differences between layers. The slab's free faces can set its gap. The melt's height is fixed by an assumed volume for each oxide, which the added thickness mostly repeats.", "note": "This is one small glass. Its step scatters from glass to glass by 0.6 to 1.2 V, depending on the layer, so only the mean of many is a prediction. A state's shares are as the DFT code divides it among the atoms, and another division would give other shares.", "zero_of_the_shifts": "The blank only adds HfO₂ to HfO₂, which should shift nothing, yet its vacuum step lies 0.26 ± 0.05 V from that of the stack with no layer, for an unknown cause. So the zero of these shifts is unsure by about that much, and those from the blank were mostly more negative than the measured ones.", "r2SCAN": {"vacuum_step_hafnia_less_silica_eV": -1.889, "slab_gap_eV": 0.938, "highest_filled_state_shares": {"O": 0.95, "Si": 0.05, "Hf": 0.0, "Na": 0.0, "Tc": 0.0}, "lowest_empty_state_shares": {"O": 0.47, "Si": 0.0, "Hf": 0.03, "Na": 0.0, "Tc": 0.5}, "threshold_shift_V": 1.122, "largest_force_left_eV_per_angstrom": 0.483, "dopants": {"Na": {"effective_coordination_number": 4.91, "oxygen_bond_angstrom": 2.444, "share_of_its_oxygens_on_Si": 0.6, "share_of_its_oxygens_on_Hf": 0.0}, "Tc": {"effective_coordination_number": 4.24, "oxygen_bond_angstrom": 1.744, "share_of_its_oxygens_on_Si": 0.04, "share_of_its_oxygens_on_Hf": 0.52}}, "Si_O_Si_bridges": 48, "oxygens_on_one_Si": 1, "O_O_bonds": 0}, "structure_from_the_learned_potentials": {"cell_angstrom": [10.5, 10.5, 32.0], "elements": "O Si Si O O Si Si O O Si O O O O O O Si Si O O O O O Si O O O O O Si O O Si Si Si O O O O O Si O Si O O Si O Si O O O O O O Si Si Si O Si O Si O O O O O Si Si Si O O O O O Hf O O O O O Hf O Hf O Hf O O O O Hf O O O O O Hf O Hf Hf O Hf O O Hf Hf O O O O Hf O O Hf O O Hf Hf O Hf Hf O Hf Hf O O O Hf O O O O Hf O Hf O O Hf Hf O O O O O O Na Tc O Tc O Na O O O O O Tc O O O O O O O O O Tc O O Tc O O O O Tc", "tags": "100010010110110111110011000011111010011100101100100110011100101100100111222212212121221211222221122221211212112212211212111111212112211222111111111111111111111111111111111111", "positions_angstrom": [[0.876, 3.588, 11.004], [0.858, 0.258, 6.882], [0.683, 7.931, 6.534], [0.767, 7.976, 8.164], [7.974, 5.157, 12.179], [5.648, 7.048, 6.789], [1.409, 3.101, 6.947], [3.907, 6.051, 12.644], [6.904, 7.275, 5.736], [2.812, 1.509, 12.399], [0.324, 9.534, 12.331], [8.52, 2.298, 8.41], [4.236, 2.172, 12.831], [5.902, 0.311, 12.226], [2.857, 6.079, 8.254], [2.654, 10.446, 12.808], [2.274, 6.193, 12.464], [5.756, 1.662, 13.153], [8.927, 7.619, 11.669], [1.982, 8.975, 10.429], [10.346, 3.455, 6.689], [1.143, 9.414, 6.0], [1.576, 2.302, 13.162], [9.544, 9.121, 11.442], [4.306, 6.373, 6.133], [8.108, 4.556, 7.188], [7.948, 8.412, 7.821], [8.141, 2.042, 5.936], [8.309, 10.19, 11.658], [7.677, 2.618, 9.728], [5.75, 1.091, 14.64], [1.999, 6.163, 10.837], [4.721, 7.146, 11.679], [8.178, 8.204, 6.2], [6.873, 0.021, 10.976], [1.36, 10.481, 8.405], [1.685, 6.778, 6.006], [2.627, 1.719, 10.788], [6.452, 9.401, 9.861], [1.804, 7.658, 12.96], [8.206, 0.493, 6.49], [6.148, 6.028, 7.937], [8.276, 3.586, 12.366], [6.993, 0.261, 7.585], [1.424, 4.993, 13.158], [2.185, 9.007, 12.064], [1.627, 2.932, 8.534], [8.802, 3.104, 7.013], [9.924, 9.321, 9.878], [5.395, 8.51, 7.518], [6.852, 3.969, 9.439], [8.667, 2.898, 10.957], [4.499, 6.58, 10.16], [9.749, 0.4, 7.004], [2.838, 5.842, 6.66], [2.109, 3.077, 10.059], [7.797, 6.515, 11.284], [6.353, 7.132, 11.788], [6.639, 9.308, 8.253], [1.596, 1.596, 6.314], [0.743, 3.616, 12.631], [2.412, 4.269, 6.374], [3.95, 8.536, 11.969], [6.75, 1.392, 10.124], [9.667, 7.594, 6.011], [8.064, 9.692, 5.495], [3.176, 5.749, 9.789], [0.899, 9.18, 9.255], [7.376, 5.182, 8.505], [8.035, 6.139, 9.688], [9.703, 3.423, 13.173], [3.333, 4.141, 10.001], [4.626, 6.57, 24.693], [4.296, 8.32, 26.504], [3.147, 10.07, 26.078], [7.105, 4.82, 26.458], [10.052, 1.863, 18.838], [9.549, 8.323, 26.502], [7.147, 10.074, 24.499], [4.532, 1.585, 18.957], [0.484, 1.32, 24.972], [8.472, 4.816, 22.644], [5.74, 4.819, 24.98], [6.096, 10.04, 20.888], [3.15, 3.07, 26.076], [1.852, 4.826, 26.454], [3.316, 4.915, 22.636], [7.153, 6.564, 24.497], [3.654, 5.83, 17.714], [7.486, 10.083, 22.363], [4.623, 3.07, 24.685], [4.622, 10.073, 24.694], [9.875, 6.574, 24.689], [1.851, 1.32, 26.444], [9.548, 4.826, 26.505], [2.189, 10.052, 22.354], [8.59, 8.343, 22.572], [8.403, 6.57, 26.082], [5.738, 1.322, 24.983], [9.546, 1.316, 26.5], [8.402, 3.071, 26.087], [8.79, 8.996, 16.553], [1.898, 3.074, 24.492], [2.263, 3.074, 22.424], [4.806, 1.212, 21.165], [7.154, 3.071, 24.5], [5.742, 2.555, 16.692], [9.874, 3.074, 24.696], [0.839, 10.102, 20.913], [10.103, 1.33, 21.161], [9.868, 10.07, 24.683], [7.107, 8.32, 26.45], [6.216, 2.923, 18.644], [1.898, 10.067, 24.491], [1.902, 6.57, 24.492], [7.496, 2.982, 22.308], [4.846, 8.426, 21.067], [4.292, 1.325, 26.504], [10.043, 8.372, 21.044], [3.15, 6.569, 26.08], [0.766, 4.848, 22.863], [10.057, 4.88, 21.213], [2.108, 6.61, 22.398], [0.976, 3.049, 20.953], [8.854, 6.55, 20.836], [3.434, 0.62, 16.33], [0.489, 4.824, 24.977], [3.309, 1.307, 22.585], [1.855, 8.322, 26.449], [10.162, 3.372, 16.564], [0.783, 8.327, 22.821], [8.402, 10.07, 26.08], [7.104, 1.324, 26.459], [7.505, 6.63, 22.372], [7.368, 1.289, 18.017], [4.295, 4.816, 26.499], [0.488, 8.324, 24.974], [5.736, 8.322, 24.98], [0.793, 1.309, 22.853], [8.626, 1.347, 22.647], [3.333, 8.241, 22.46], [5.944, 6.564, 21.074], [8.25, 1.146, 15.459], [5.319, 4.568, 19.547], [4.262, 9.669, 14.58], [4.748, 7.097, 17.511], [8.877, 10.143, 20.837], [10.083, 8.113, 17.204], [9.862, 6.47, 16.865], [10.202, 0.592, 13.984], [3.603, 10.078, 20.819], [3.958, 3.225, 21.108], [5.879, 4.618, 22.592], [1.011, 8.661, 16.467], [10.152, 8.351, 18.965], [4.69, 5.014, 21.169], [1.966, 0.359, 18.582], [6.276, 6.431, 17.241], [6.188, 9.975, 16.522], [6.039, 1.326, 22.845], [0.016, 4.648, 19.017], [4.268, 7.985, 16.138], [0.843, 6.592, 20.897], [6.968, 2.768, 12.942], [2.336, 2.832, 17.557], [3.081, 1.345, 17.822], [4.764, 8.107, 18.995], [7.984, 3.876, 18.197], [6.786, 1.035, 16.328], [8.967, 3.138, 20.857], [6.48, 2.392, 20.582], [6.057, 8.364, 22.828], [3.564, 6.314, 20.701], [9.689, 3.408, 18.162]]}, "structure_after_r2SCAN": {"cell_angstrom": [10.5, 10.5, 32.0], "elements": "O Si Si O O Si Si O O Si O O O O O O Si Si O O O O O Si O O O O O Si O O Si Si Si O O O O O Si O Si O O Si O Si O O O O O O Si Si Si O Si O Si O O O O O Si Si Si O O O O O Hf O O O O O Hf O Hf O Hf O O O O Hf O O O O O Hf O Hf Hf O Hf O O Hf Hf O O O O Hf O O Hf O O Hf Hf O Hf Hf O Hf Hf O O O Hf O O O O Hf O Hf O O Hf Hf O O O O O O Na Tc O Tc O Na O O O O O Tc O O O O O O O O O Tc O O Tc O O O O Tc", "tags": "100010010110110111110011000011111010011100101100100110011100101100100111222212212121221211222221122221211212112212211212111111212112211222111111111111111111111111111111111111", "positions_angstrom": [[0.963, 3.559, 11.013], [0.858, 0.258, 6.882], [0.683, 7.931, 6.534], [0.767, 7.976, 8.164], [8.001, 5.162, 12.181], [5.648, 7.048, 6.789], [1.409, 3.101, 6.947], [3.976, 6.056, 12.627], [6.904, 7.275, 5.736], [2.91, 1.502, 12.427], [0.379, 9.483, 12.311], [8.52, 2.298, 8.41], [4.327, 2.078, 13.02], [5.9, 0.298, 12.18], [2.857, 6.079, 8.254], [2.675, 10.433, 12.798], [2.343, 6.188, 12.467], [5.892, 1.622, 13.153], [8.977, 7.598, 11.667], [2.003, 8.958, 10.412], [10.346, 3.455, 6.689], [1.143, 9.414, 6.0], [1.675, 2.302, 13.176], [9.568, 9.105, 11.447], [4.306, 6.373, 6.133], [8.108, 4.556, 7.188], [7.948, 8.412, 7.821], [8.141, 2.042, 5.936], [8.323, 10.153, 11.676], [7.706, 2.637, 9.733], [6.194, 0.895, 14.555], [2.052, 6.159, 10.846], [4.77, 7.146, 11.643], [8.178, 8.204, 6.2], [6.914, 0.005, 10.958], [1.36, 10.481, 8.405], [1.685, 6.778, 6.006], [2.786, 1.752, 10.818], [6.468, 9.391, 9.86], [1.878, 7.652, 12.979], [8.206, 0.493, 6.49], [6.148, 6.028, 7.937], [8.356, 3.602, 12.352], [6.993, 0.261, 7.585], [1.52, 4.979, 13.166], [2.191, 8.996, 12.044], [1.627, 2.932, 8.534], [8.802, 3.104, 7.013], [9.931, 9.338, 9.886], [5.395, 8.51, 7.518], [6.852, 3.969, 9.439], [8.727, 2.933, 10.933], [4.538, 6.573, 10.137], [9.749, 0.4, 7.004], [2.838, 5.842, 6.66], [2.18, 3.063, 10.044], [7.836, 6.51, 11.274], [6.396, 7.147, 11.767], [6.639, 9.308, 8.253], [1.596, 1.596, 6.314], [0.83, 3.609, 12.636], [2.412, 4.269, 6.374], [3.993, 8.536, 11.938], [6.812, 1.394, 10.147], [9.667, 7.594, 6.011], [8.064, 9.692, 5.495], [3.21, 5.746, 9.774], [0.899, 9.18, 9.255], [7.376, 5.182, 8.505], [8.055, 6.132, 9.683], [9.784, 3.474, 13.149], [3.39, 4.141, 9.969], [5.361, 6.694, 24.325], [5.031, 8.443, 26.136], [3.882, 10.194, 25.71], [7.839, 4.944, 26.09], [10.71, 1.985, 18.442], [10.284, 8.446, 26.133], [7.882, 10.197, 24.13], [5.207, 1.741, 18.681], [1.218, 1.444, 24.604], [9.188, 4.95, 22.271], [6.475, 4.943, 24.611], [6.818, 10.196, 20.513], [3.885, 3.193, 25.708], [2.587, 4.949, 26.086], [4.06, 5.056, 22.322], [7.888, 6.688, 24.128], [4.009, 6.082, 17.422], [8.211, 10.209, 21.993], [5.358, 3.194, 24.317], [5.357, 10.196, 24.325], [10.609, 6.697, 24.32], [2.586, 1.444, 26.076], [10.283, 4.949, 26.136], [2.909, 10.174, 21.979], [9.318, 8.458, 22.217], [9.138, 6.694, 25.713], [6.473, 1.446, 24.615], [10.281, 1.44, 26.132], [9.136, 3.195, 25.718], [10.367, 9.448, 15.987], [2.633, 3.198, 24.124], [2.945, 3.187, 22.063], [5.519, 1.361, 20.817], [7.888, 3.194, 24.132], [6.293, 2.521, 16.42], [10.609, 3.198, 24.328], [1.55, 10.21, 20.554], [10.812, 1.452, 20.769], [10.602, 10.194, 24.315], [7.842, 8.443, 26.082], [6.919, 3.035, 18.237], [2.633, 10.191, 24.123], [2.637, 6.693, 24.123], [8.209, 3.105, 21.936], [5.569, 8.609, 20.659], [5.027, 1.448, 26.136], [10.75, 8.494, 20.676], [3.885, 6.693, 25.711], [1.49, 4.963, 22.48], [10.749, 4.998, 20.834], [2.802, 6.742, 22.028], [1.683, 3.178, 20.569], [9.52, 6.677, 20.452], [4.092, 0.557, 16.145], [1.224, 4.948, 24.609], [4.021, 1.43, 22.234], [2.59, 8.446, 26.08], [10.963, 3.513, 16.189], [1.515, 8.442, 22.452], [9.136, 10.193, 25.712], [7.839, 1.448, 26.091], [8.212, 6.758, 22.005], [7.97, 1.355, 17.747], [5.029, 4.94, 26.131], [1.222, 8.447, 24.605], [6.471, 8.445, 24.612], [1.515, 1.449, 22.467], [9.35, 1.47, 22.257], [4.054, 8.345, 22.031], [6.561, 6.678, 20.77], [8.8, 1.272, 15.154], [5.956, 4.666, 19.24], [4.599, 9.494, 14.142], [5.343, 7.082, 17.196], [9.585, 10.251, 20.458], [11.265, 8.299, 16.877], [10.866, 6.743, 16.36], [10.74, 0.386, 14.105], [4.318, 10.223, 20.444], [4.634, 3.361, 20.791], [6.597, 4.732, 22.225], [2.418, 8.58, 16.606], [10.894, 8.468, 18.592], [5.354, 5.139, 20.83], [2.573, 0.79, 18.35], [6.716, 6.088, 17.062], [7.147, 9.839, 16.332], [6.769, 1.454, 22.483], [0.676, 4.787, 18.644], [5.156, 7.947, 15.745], [1.529, 6.712, 20.531], [7.041, 2.77, 12.918], [3.224, 3.048, 17.012], [3.795, 1.54, 17.49], [5.491, 8.172, 18.623], [8.686, 3.966, 17.723], [7.4, 0.97, 16.057], [9.665, 3.26, 20.481], [7.162, 2.573, 20.227], [6.79, 8.504, 22.434], [4.181, 6.337, 20.295], [10.4, 3.532, 17.755]]}, "run_times": ["melt and quench of 2 cells with the learned potential PET-MAD, 64 runs (174 atoms): 2,402 to 5,936 s each on 4 vCPUs (AMD EPYC, Intel Xeon).", "r²SCAN relaxation, 128 runs (174 atoms): 200 to 1,229 s each on 16 vCPUs (AMD EPYC, Intel Xeon).", "HSE06 single point, 3 runs (174 atoms): 1,116 to 1,695 s each on 16 vCPUs (Intel Xeon)."]}